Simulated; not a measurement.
{"formula": "Rb2NaAmBr6", "space_group": "Fm-3m", "property": "relaxed structure and formation energy", "method": {"name": "r²SCAN+rVV10", "program": "dft", "known_error": "On compounds of Pa to Cm in our tests, with or without rVV10, it missed over 50 measured formation enthalpies by 0.07 to 0.08 eV per atom and 147 volumes by 2.2% on average."}, "notes": ["DFT took every step of the relaxation. No distortion of lower symmetry was looked for, except any that an order of spins or orbitals brings, so the crystal may be unstable against one.", "The values with spin–orbit coupling rest on a further run, with no atom moved and the spins started along c. All the others leave it out. With Pa to Cm we haven't tested the coupling's effect on the formation energy against measurement, and it can differ much between functionals and between programs.", "The hull is built from a list of measured and predicted phases of these elements, in the same method. Most of those were relaxed by a learned potential and then loosely by DFT, which in a few left the potential's cell as it was.", "In our tests the cohesive energies of Th to Cm missed by up to 1 eV per atom.", "The density takes Am's mass number as 243.", "Our list of phases has no other structure of this formula, so none was compared.", "Nearly all the compounds of Am from which the hull is built are copies of like elements' compounds, so a missing competing phase is likelier than usual.", "A partly filled 5f shell has several states in r²SCAN, and a calculation can end in one that is up to 0.1 eV per atom above the lowest, with another gap and another ranking of the magnetic orders. In our tests against measurement, r²SCAN bound trivalent americium too weakly, by about 0.8 eV for each Am atom, and tetravalent by 0.4. So it can make americium divalent where it really isn't.", "The moments on americium are the spins alone, without the orbital moment. In trivalent americium, the usual kind, the orbital moment cancels the spin, so americium may really have no moment.", "Americium has no stable isotope, so this crystal is radioactive.", "With spin–orbit coupling a gap in r²SCAN+rVV10 is usually too narrow, so it needn't be nearer the real one than the gap without.", "r²SCAN+rVV10 can choose the wrong magnetic order, or give one to a crystal that really has none."], "caution": "Some of these results are doubtful; see the notes after them.", "values": {"formation_energy_eV_per_atom": -1.887, "energy_above_hull_meV_per_atom": 59, "cohesive_energy_eV_per_atom": 3.32, "band_gap_eV": 0.47, "gap_is_direct": false, "least_direct_gap_eV": 0.54, "density_g_per_cm3": 4.27, "volume_Å3_per_atom": 35.67, "magnetic_order": "ferromagnetic", "kind_of_order_is_decided_in_this_method": false, "net_moment_μB_per_formula_unit": 6.0, "formation_energy_with_spin_orbit_eV_per_atom": -1.896, "band_gap_with_spin_orbit_eV": 0.36, "dimensions_of_bonding": 3, "is_polar": false, "nearest_neighbours_Å": {"Na–Br": 2.8, "Am–Br": 2.83, "Rb–Br": 3.98}, "neighbours": {"Rb": "12 Br at 3.98 Å [RbBr₁₂ cuboctahedron]", "Na": "6 Br at 2.80 Å [NaBr₆ octahedron]", "Am": "6 Br at 2.83 Å [AmBr₆ octahedron]", "Br": "1 Na at 2.80 Å, 1 Am at 2.83 Å and 4 Rb at 3.98 Å"}, "lowest_mixture_of_other_formulas": [{"formula": "Rb2AmBr5", "space_group": "Pnma", "share_of_atoms": 0.8, "formation_energy_eV_per_atom": -1.982, "structure_is_by_analogy": true}, {"formula": "NaBr", "space_group": "Fm-3m", "share_of_atoms": 0.2, "formation_energy_eV_per_atom": -1.8, "structure_is_from": "the Materials Project"}], "energy_above_that_mixture_meV_per_atom": 59}, "structure": {"cell": {"a": 11.258}, "sites": [["Rb", "8c", 0.25, 0.25, 0.25], ["Na", "4a", 0, 0, 0], ["Am", "4b", 0.5, 0.5, 0.5], ["Br", "24e", 0.249, 0, 0]], "relaxed_in": "r²SCAN+rVV10", "before_relaxation": {"source": "a guess, made by putting other elements into another crystal's structure, with its cell estimated from like compounds, by learned potentials and a fit to DFT's volumes", "space_group": "Fm-3m", "cell": {"a": 11.284}, "sites": [["Rb", "8c", 0.25, 0.25, 0.25], ["Na", "4a", 0, 0, 0], ["Am", "4b", 0.5, 0.5, 0.5], ["Br", "24e", 0.2522, 0, 0]]}}, "notes_on_the_results": {"notes": ["Through its 6 Br, Na shares corners with 6 Am. Through its 6 Br, Am shares corners with 6 Na. That count leaves out Rb.", "The formation energy is relative to bcc Rb, bcc Na, double hcp Am (antiferromagnetic in r²SCAN+rVV10, unlike the real metal) and solid Br₂.", "The relaxed crystal is itself among the listed phases, one built by analogy with a form of Rb₂NaYBr₆.", "The magnetic order is undecided, since the lowest states are too close to rank with confidence.", "A distortion to a lower symmetry strains the crystal by up to 1.5%, which is averaged out in the structure that is given.", "The band gap is indirect, from Γ to L. Both edges of the gap belong to the majority spin. The least direct gap within one spin lies at L. r²SCAN puts the filled 5f levels of americium too high and the empty ones too low, so the real gap may be much wider than r²SCAN's, as it was by 1.5 to 2 eV in our tests of three dioxides.", "Spin–orbit coupling changes the gap by at most a third, and on average narrows the direct gaps by under a third of the least one, so the bands are taken not to be inverted by it."]}, "run_times": {"relaxation_and_ground_state": ["r²SCAN+rVV10 single point, 10 runs (10 atoms, spin-polarised): from 37 s (108 k-points, light settings) to 68 s (4×4×4 k-mesh, light settings) on 4 vCPUs (Intel Xeon), summing to 8.6 min.", "r²SCAN+rVV10 single point, 6 runs (spin-polarised): from 23 s (20 atoms, 64 k-points, light settings) to 99 s (20 atoms, 64 k-points) on 16 vCPUs (Intel Xeon), summing to 3.9 min.", "r²SCAN+rVV10 relaxation, 4 runs (spin-polarised): from 40 s (10 atoms, 7×7×7 k-mesh, 2 steps) to 2.9 min (20 atoms, 64 k-points, 10 steps) on 16 vCPUs, summing to 6.3 min.", "r²SCAN+rVV10 single point with band energies, 4 runs (10 atoms, spin-polarised): from 26 s (50 k-points, bands at 13 k-points) to 43 s (5×5×5 k-mesh, bands at 31 k-points) on 16 vCPUs (Intel Xeon), summing to 2.3 min.", "r²SCAN+rVV10+SOC single point with band energies, 2 runs (10 atoms, 50 k-points): 69 s (bands at 13 k-points) and 8.0 min (with a search for the band edges over many further k-points) on 16 vCPUs.", "Together these used 6.4 vCPU-hours."]}}